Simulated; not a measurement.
{"formula": "La2Pt4As3P", "space_group": "P-4m2", "property": "relaxed structure and formation energy", "method": {"name": "r²SCAN", "program": "our DFT code", "known_error": "On compounds other than oxides and halides in our tests, it missed measured formation enthalpies by 0.06 eV per atom and volumes by 1.6% on average. Its competing phases and elements may have used any of our builds. Put on one zero, their energies agreed within 0.13 meV per atom in nine of ten, but about one magnetic run in fifty ended in another state."}, "notes": ["A learned potential took the relaxation's first steps, and DFT finished it. No distortion of lower symmetry was looked for, except any that an order of spins or orbitals brings, so the crystal may be unstable against one.", "The values with spin–orbit coupling rest on a further run, with no atom moved. All the others leave it out. In our tests on six compounds, our DFT code and VASP differed by 0.01 eV per atom on average in the coupling's effect on the formation energy.", "The hull is built from a list of measured and predicted phases of these elements, in the same method. Most of those were relaxed by a learned potential and then loosely by DFT, which in a few left the potential's cell as it was.", "In our tests the cohesive energies of 22 transition metals missed by 0.4 eV per atom on average, and a compound carries its elements' errors in proportion.", "The states at the Fermi level are averaged over about 0.1 eV.", "A label such as Pt1 counts that element's sites, in the structure's order.", "Our list of phases has no other structure of this formula, so none was compared."], "values": {"formation_energy_eV_per_atom": -1.051, "energy_above_hull_meV_per_atom": 91, "cohesive_energy_eV_per_atom": 5.31, "band_gap_eV": 0.0, "states_at_fermi_level_per_eV_per_atom": 0.27, "unenhanced_sommerfeld_coefficient_mJ_per_K2_per_mol_of_atoms": 0.63, "density_g_per_cm3": 11.25, "volume_Å3_per_atom": 19.39, "magnetic_order": "none", "formation_energy_with_spin_orbit_eV_per_atom": -1.031, "band_gap_with_spin_orbit_eV": 0.0, "states_at_fermi_level_with_spin_orbit_per_eV_per_atom": 0.28, "dimensions_of_bonding": 3, "is_polar": false, "nearest_neighbours_Å": {"Pt–As": 2.47, "Pt–P": 2.47, "La–As": 3.28}, "neighbours": {"La": "6 As (2 at 3.28 and 4 at 3.37 Å), 2 P at 3.28 Å and 9 Pt (4 at 3.31, 4 at 3.44 and 1 at 3.46 Å) [1 more As at 3.72 Å]", "Pt1 and Pt2": "4 As at 2.58 Å, 4 Pt at 3.16 Å and 4 La at 3.31 Å [PtAs₄ tetrahedron, angles 104 to 120°]", "Pt3": "3 As (2 at 2.47 and 1 at 2.51 Å), 2 P at 2.47 Å and 5 La (4 at 3.44 and 1 at 3.46 Å) [distorted PtAs₃P₂ square pyramid]", "As1": "4 Pt at 2.47 Å and 4 La at 3.28 Å", "As2": "5 Pt (1 at 2.51 and 4 at 2.58 Å) and 4 La at 3.37 Å", "P": "4 Pt at 2.47 Å and 4 La at 3.28 Å"}, "lowest_mixture_of_other_formulas": [{"formula": "LaPtAs", "space_group": "P6_3/mmc", "share_of_atoms": 0.367, "formation_energy_eV_per_atom": -1.473, "structure_is_by_analogy": true}, {"formula": "PtAs2", "space_group": "Pa-3", "share_of_atoms": 0.267, "formation_energy_eV_per_atom": -0.592, "structure_is_from": "the Materials Project"}, {"formula": "La2Pt4P3", "space_group": "I-4m2", "share_of_atoms": 0.2, "formation_energy_eV_per_atom": -1.27, "structure_is_by_analogy": true}, {"formula": "LaPt3P", "space_group": "P4/nmm", "share_of_atoms": 0.167, "formation_energy_eV_per_atom": -1.145, "structure_is_from": "our own calculations"}], "energy_above_that_mixture_meV_per_atom": 91}, "structure": {"cell": {"a": 4.473, "c": 9.69}, "sites": [["La", "2g", 0, 0.5, 0.2519], ["Pt", "1a", 0, 0, 0], ["Pt", "1b", 0.5, 0.5, 0], ["Pt", "2g", 0, 0.5, 0.6086], ["As", "1c", 0.5, 0.5, 0.5], ["As", "2g", 0, 0.5, 0.8676], ["P", "1d", 0, 0, 0.5]], "relaxed_in": "r²SCAN", "before_relaxation": {"source": "a calculated one from the Alexandria database", "space_group": "P-4m2", "cell": {"a": 4.481, "c": 9.803}, "sites": [["La", "2g", 0, 0.5, 0.2526], ["Pt", "1a", 0, 0, 0], ["Pt", "1b", 0.5, 0.5, 0], ["Pt", "2g", 0, 0.5, 0.611], ["As", "1c", 0.5, 0.5, 0.5], ["As", "2g", 0, 0.5, 0.8674], ["P", "1d", 0, 0, 0.5]]}}, "notes_on_the_results": {"notes": ["Through its 6 As and 2 P, La shares faces with 4 La and 5 Pt, edges with 4 La and 4 Pt, and corners with 4 La and 12 Pt. Through their 4 As, Pt1 and Pt2 each share edges with 4 La and 4 Pt, and corners with 8 La and 8 Pt (Pt–As–Pt 120°). Through its 3 As and 2 P, Pt3 shares faces with 5 La, edges with 4 Pt, and corners with 4 La and 8 Pt (Pt–As/P–Pt 120 to 130°).", "The formation energy is relative to double hcp La, fcc Pt, black As (not its usual form) and black P (measured enthalpies usually start from red P or else from white P, which lies higher).", "No lower state came from starting with parallel spins.", "Its electrons could fill whole bands, but these overlap the next by at least 1.80 eV."]}, "run_times": {"relaxation_and_ground_state": ["The learned potential PET-MAD, first guess at the structure, which DFT may not use (10 atoms): 9 s on 4 vCPUs (AMD EPYC).", "Our DFT code, r²SCAN single point, 5 runs (10 atoms): from 12 s (192 k-points, light settings) to 30 s (486 k-points) on 4 vCPUs (AMD EPYC), summing to 1.7 min.", "Our DFT code, r²SCAN relaxation (10 atoms, 196 k-points, 5 steps): 29 s on 4 vCPUs (AMD EPYC).", "Our DFT code, r²SCAN single point with band energies (10 atoms, 256 k-points, bands at 126 k-points): 16 s on 16 vCPUs (Intel Xeon).", "Our DFT code, r²SCAN single point with density of states (10 atoms, 147 k-points, 1,176-point k-mesh for the density of states): 12 s on 16 vCPUs (AMD EPYC).", "Our DFT code, r²SCAN+SOC single point with density of states (10 atoms, 147 k-points, 1,176-point k-mesh for the density of states): 33 s on 16 vCPUs (AMD EPYC).", "Together these used 26 vCPU-minutes."]}}